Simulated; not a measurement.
{"formula": "ZrGe2O6", "space_group": "C2/c", "property": "surface energy and band edges", "of": {"face": "(1 1 -1)", "termination": "O, with Ge at 0.40 Å beneath it as cut"}, "method": {"name": "r²SCAN on a slab, with HSE06 for the band edges that are marked so", "program": "dft", "known_error": "In our tests on ten faces, ionisation energies were on average 0.4 eV off in HSE06 and 0.8 in r²SCAN, and up to 1.1 and 1.7 too low (MgO), and seven faces' affinities 0.3 and 0.4 eV off on average, and up to 0.9 and 1.2; the surface energy is untested."}, "notes": ["The cut parts groups that share a corner in the crystal, and leaves the bridging O on only one of them. Such a face may bond again in a way that wasn't found, and lie much lower.", "The band edges are the crystal's own, and leave out the face's states in the gap.", "The cut breaks 3.7 Ge–O (1.73 Å) and 3.7 Zr–O (2.23 Å) bonds per nm², for the two new faces together.", "The slab is bare and stoichiometric. A learned potential (PET-OMat) chose its cut and starting positions, from which r²SCAN relaxed it, with its middle held. A reconstruction may have been missed.", "The remaining notes are on the crystal's structure and ground state.", "The gap in r²SCAN is typically 20 to 30% too narrow, by our tests."], "caution": "Some of these results are doubtful; see the notes after them.", "structure": {"cell": {"a": 10.239, "b": 9.358, "c": 5.659, "beta": 109.38}, "sites": [["Zr", "4e", 0, 0.1094, 0.25], ["Ge", "8f", 0.2014, 0.4182, 0.2507], ["O", "8f", 0.1159, 0.0618, 0.6303], ["O", "8f", 0.1339, 0.492, 0.9538], ["O", "8f", 0.1455, 0.2426, 0.23]], "relaxed_in": "r²SCAN", "starting_structure": "a calculated one from the Alexandria database", "slab": {"atoms": 90, "thickness_A": 23.7, "surface_cell": {"a": 6.94, "b": 7.8, "gamma": 95.6}}}, "values": {"surface_energy_J_per_m2": 0.84, "ionisation_energy_eV": 8.57, "electron_affinity_eV": 3.73, "ionisation_energy_hse06_eV": 9.45, "electron_affinity_hse06_eV": 3.39, "gap_at_face_eV": 4.19, "filled_surface_states_above_valence_top_eV": 0.64, "tensile_surface_stress_averaged_over_directions_N_per_m": 0.0, "outer_atoms_move_out_from_slab_middle_A": {"O": -0.13}}, "ground_state": {"method": "r²SCAN", "program": "dft", "energy_above_hull_meV_per_atom": 69, "magnetic_order": "none"}, "notes_on_the_results": {"notes": ["Relaxing forms new Ge–O bonds of 1.85 Å in place of severed ones.", "It moves O atoms by up to 1.2 Å, so the values are of a face that has rearranged, and may no longer end as it was cut."]}, "run_times": {"this_property": ["The learned potential PET-OMat, first guess at the structure, which DFT may not use (18 atoms): 12 s on 4 vCPUs (AMD EPYC).", "The learned potential PET-OMat, screening and relaxations of candidate slabs, 4 runs: from 2.2 min (at most 128 atoms, 1 face) to 15 min (at most 128 atoms, 14 faces) on 16 vCPUs, summing to 29 min.", "r²SCAN relaxation in a fixed cell, 8 runs (cell with vacuum): from 16 s (36 atoms, 9 k-points, 6 steps) to 65 s (90 atoms, 9 k-points, 7 steps) on 16 vCPUs (AMD EPYC), summing to 4.3 min.", "r²SCAN single point, 10 runs (cell with vacuum): from 12 s (36 atoms, 12 k-points) to 43 s (90 atoms, 9 k-points) on 16 vCPUs (AMD EPYC), summing to 3.7 min.", "r²SCAN single point, 5 runs: from 14 s (18 atoms, 48 k-points) to 23 s (36 atoms, 6 k-points, cell with vacuum) on 4 vCPUs (AMD EPYC), summing to 92 s.", "r²SCAN single point with band energies, 4 runs (cell with vacuum): from 37 s (54 atoms, 12 k-points, bands at 29 k-points) to 96 s (90 atoms, 12 k-points, bands at 18 k-points) on 16 vCPUs (AMD EPYC), summing to 4.5 min.", "r²SCAN single point with band energies, 2 runs (18 atoms, bands at 1 k-point): 10 s (24 k-points) and 11 s (36 k-points) on 4 vCPUs (AMD EPYC).", "HSE06 single point with band energies (18 atoms, 24 k-points, bands at 1 k-point): 18 s on 16 vCPUs (AMD EPYC).", "HSE06 single point, 4 runs (cell with vacuum): from 4.6 min (36 atoms, 6 k-points) to 17 min (54 atoms, 6 k-points) on 16 vCPUs (AMD EPYC), summing to 37 min.", "Together these used 21 vCPU-hours.", "These runs were for 4 cuts of its faces together."]}}